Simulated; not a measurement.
{"formula": "RbP2Po", "space_group": "P2_1/m", "property": "Bader charges", "method": {"name": "r²SCAN+rVV10, with Bader's analysis of the density", "program": "our DFT code", "known_error": "In our tests on over 100 crystals, our DFT code's and VASP's mean charges of an element differed by 0.01 e in the median, and by about 0.3 e at most, in perchlorates, where our DFT code's match a calculation with all the electrons."}, "notes": ["Sites are numbered by element in the order of the structure's list, and are given only where an element's atoms differ by 0.05 e or more.", "A Bader charge is not an oxidation state: in a salt it's usually smaller, and in an alloy it also counts how the atoms share the space.", "Our own script averages the atoms' charges, and gives any maximum of the density on a bond between two like atoms of a non-metal or metalloid to those atoms.", "The values leave out spin–orbit coupling.", "The remaining notes are on the crystal's structure and ground state.", "Nearly all the compounds of Po from which the hull is built are copies of like elements' compounds, so a missing competing phase is likelier than usual.", "Without spin–orbit coupling, the gap in r²SCAN+rVV10 of a compound of Pb, Bi or Po can be far wider than the real one, as it is in PbTe and Bi₂Te₃.", "With spin–orbit coupling a gap in r²SCAN+rVV10 is usually too narrow, so it needn't be nearer the real one than the gap without."], "structure": {"cell": {"a": 7.295, "b": 6.642, "c": 10.269, "beta": 89.24}, "sites": [["Rb", "2e", 0.026, 0.25, 0.1056], ["Rb", "2e", 0.2171, 0.25, 0.4786], ["P", "2e", 0.478, 0.25, 0.7884], ["P", "2e", 0.4945, 0.25, 0.1966], ["P", "4f", 0.3942, 0.0032, 0.9227], ["Po", "2e", 0.7026, 0.25, 0.401], ["Po", "2e", 0.8324, 0.25, 0.7488]], "relaxed_in": "r²SCAN+rVV10", "starting_structure": "a guess, made by putting other elements into another crystal's structure, with its cell estimated from like compounds, by learned potentials and a fit to DFT's volumes"}, "values": {"mean_charges_e": {"Rb": 0.77, "P": -0.15, "Po": -0.46}, "charges_of_unlike_sites_e": {"P1": -0.12, "P2": -0.21, "P3": -0.13, "Po1": -0.44, "Po2": -0.49}, "mean_basin_volumes_Å3": {"Rb": 28.2, "P": 23.0, "Po": 50.1}}, "ground_state": {"method": "r²SCAN+rVV10", "program": "our DFT code", "energy_above_hull_meV_per_atom": 7, "magnetic_order": "none"}, "run_times": {"this_property": ["Our DFT code, r²SCAN+rVV10 single point with Bader charges (16 atoms, 80 k-points): 18 s on 16 vCPUs (Intel Xeon)."]}}